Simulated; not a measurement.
{"formula": "Ba2HfO4", "space_group": "I4/mmm", "property": "quasiparticle band gap", "method": {"name": "G₀W₀ from r²SCAN, without phonons or spin–orbit coupling, but for the values that name the coupling", "program": "dft", "known_error": "In our tests on 47 oxides of early transition metals, G₀W₀ from r²SCAN was nearly always too wide: by 0.3 eV on average against ten band gaps, and by 1.2 against 37 edges of absorption. With Ti, V or Cr that is probably partly because our basis is incomplete."}, "notes": ["For the gap with spin–orbit coupling, each band edge is moved as the coupling moves it in r²SCAN.", "Excitons absorb light below this gap: by some tens of meV in a covalent semiconductor, by up to several tenths of an eV in an oxide, and by 1 to 4 eV where molecular ions or separate groups, such as NO₂⁻ or VO₄³⁻, hold them.", "The DFT code gives the quasiparticle levels, and our own scripts extrapolate them in plane waves and k-points and interpolate them onto a denser mesh of k-points.", "Coordinates of k are in the reciprocal axes of the conventional cell."], "structure": {"cell": {"a": 4.166, "c": 13.482}, "sites": [["Ba", "4e", 0, 0, 0.3524], ["Hf", "2a", 0, 0, 0], ["O", "4c", 0, 0.5, 0], ["O", "4e", 0, 0, 0.1561]], "relaxed_in": "r²SCAN", "starting_structure": "a calculated one from the Materials Project"}, "values": {"band_gap_eV": 5.33, "gap_type": "indirect", "valence_top_at": "near k = (0.27, 0, 0)", "conduction_bottom_at": "zone-boundary point k = (0, 0, 1)", "least_direct_gap_eV": 5.53, "least_direct_gap_at": "zone-boundary point k = (0, 0, 1)", "numerical_error_eV": 0.12, "quasiparticle_weight_at_valence_top": 0.77, "quasiparticle_weight_at_conduction_bottom": 0.85, "gap_between_the_same_states_in_r²SCAN_eV": 3.84, "gap_between_the_same_states_with_bare_exchange_eV": 12.8, "band_gap_with_spin_orbit_eV": 5.32, "least_direct_gap_with_spin_orbit_eV": 5.47}, "ground_state": {"method": "r²SCAN", "program": "dft", "energy_above_hull_meV_per_atom": 0, "band_gap_eV": 3.84, "band_gap_with_spin_orbit_eV": 3.83, "magnetic_order": "none"}, "notes_on_the_results": {"notes": ["On 72 k-points, with the screening and the empty bands cut off at 100 eV, G₀W₀'s gap is an unconverged 4.67 eV. Extrapolating the mesh, from 32 and 72 points, changes that by 0.00 eV. Extrapolating the basis, by runs with harder PAW files and cutoffs of up to 260 eV on a coarser mesh, and by a remainder that is fitted to higher cutoffs in small cells, changes it by +0.65 eV. An edge lies between the mesh's points, where the correction is interpolated. The numerical error is about ±0.12 eV, mostly from the basis.", "Spin–orbit coupling changes r²SCAN's gap by under 0.02 eV."]}, "run_times": {"this_property": ["G₀W₀@r²SCAN quasiparticle energies with their ground state, 6 runs (7 atoms): from 5 s (2×2×2 k-mesh, 301 bands, 100 eV screening cutoff) to 27 s (2×2×2 k-mesh, 1,149 bands, 260 eV screening cutoff) on 4 vCPUs (AMD EPYC), summing to 77 s.", "r²SCAN single point with band energies, 2 runs (7 atoms, 72 k-points): 5 s (bands at 1 k-point) and 7 s (bands at 10 k-points) on 4 vCPUs.", "r²SCAN+SOC single point with band energies (7 atoms, 72 k-points, with a search for the band edges over many further k-points): 14 s on 16 vCPUs (AMD EPYC).", "Together these used 9.7 vCPU-minutes."]}}